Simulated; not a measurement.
{"formula": "Ag2InBS4", "space_group": "I-4", "property": "electric field gradients and quadrupole couplings", "method": {"name": "r²SCAN", "program": "dft", "known_error": "In our tests on 74 crystals, 83 quadrupole couplings of various elements lay typically 10% from the measured ones, and within 25% four times in five, though small ones can be far off."}, "notes": ["The gradients are for atoms at rest. Vzz is the tensor's principal value of largest size. A coupling is the size of eQVzz/h, for the isotope's tabulated quadrupole moment Q (Stone, IAEA, INDC(NDS)-0833, 2021). A site's number counts its element's sites in the structure's order.", "Spin–orbit coupling is left out, which can move the gradients at and beside In. In our tests it moved some heavy elements' by next to nothing, and Bi's in Bi₂Se₃ by over half.", "The remaining notes are on the crystal's structure and ground state.", "r²SCAN puts Cu's and Ag's filled d levels too high, so such a compound's gap is typically 0.6 to 1.1 eV too narrow, and can close."], "caution": "Some of these results are doubtful; see the notes after them.", "values": {"sites": {"Ag1": {"Vzz_1e21_V_per_m2": 0.41, "asymmetry": 0.0}, "Ag2": {"Vzz_1e21_V_per_m2": 12.1, "asymmetry": 0.0}, "In": {"Vzz_1e21_V_per_m2": -2.1, "asymmetry": 0.0, "Vzz_axis": "along c", "isotope": "115In", "quadrupole_coupling_size_MHz": 39.3, "highest_NQR_line_MHz": 6.54}, "B": {"Vzz_1e21_V_per_m2": 0.016, "asymmetry": 0.0, "isotope": "11B", "quadrupole_coupling_size_MHz": 0.016, "highest_NQR_line_MHz": 0.008}, "S": {"Vzz_1e21_V_per_m2": 9.79, "asymmetry": 0.88, "isotope": "33S", "quadrupole_coupling_size_MHz": 16.4, "highest_NQR_line_MHz": 9.22}}}, "structure": {"cell": {"a": 5.657, "c": 10.108}, "sites": [["Ag", "2a", 0, 0, 0], ["Ag", "2c", 0, 0.5, 0.25], ["In", "2b", 0, 0, 0.5], ["B", "2d", 0, 0.5, 0.75], ["S", "8g", 0.1993, 0.2954, 0.6437]], "relaxed_in": "r²SCAN", "starting_structure": "a calculated one, made by putting other elements into a structure from the Materials Project or the Crystallography Open Database and relaxing it with the learned potential PET-OMat"}, "ground_state": {"method": "r²SCAN", "program": "dft", "energy_above_hull_meV_per_atom": 23, "magnetic_order": "none"}, "notes_on_the_results": {"notes": ["By Löwdin's projections, In's p orbital along the axis of Vzz holds 0.54 electrons, and the two across it 0.52 each on average. These counts move charge from anions to cations, so they compare only between sites with like neighbours, and to about 0.03 electron. In our tests an imbalance of under 0.2 electron followed the gradient poorly.", "Where the asymmetry is near 1, Vzz's sign and axis say little."]}, "run_times": {"this_property": ["r²SCAN single point with electric field gradients (8 atoms, 245 k-points): 10 s on 4 vCPUs (AMD EPYC).", "r²SCAN single point (8 atoms, 245 k-points): 11 s on 4 vCPUs (AMD EPYC).", "Together these used 84 vCPU-seconds."]}}